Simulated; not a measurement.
{"formula": "MgHgSi2P4", "space_group": "I-4", "property": "point defect", "of": {"defect": "Li on Mg's site"}, "method": {"name": "DD-RSH-CAM supercell at one k-point, with the atoms held where r²SCAN left them after a search in PBEsol, and corrected for its size", "program": "VASP 6.6.1, with our DFT code for the band gap and the permittivities, and pydefect 0.10.1 for the correction", "known_error": "Four deep acceptors' levels were 0.4 to 1.2 eV deeper than measured."}, "notes": ["Charges from +3 to −1 were calculated, in a supercell of 48 atoms whose images lie 10.4 Å apart. There, at one mean-value k-point, away from Γ, VASP relaxed 16 defect structures with PBEsol, and then, with r²SCAN, the best at each charge that the defect held. A relaxation stops, often at its first step in the second functional, once it is predicted to gain under 4 meV more in the first or 8 meV in the second, and that gain is counted. One that runs out of steps may have up to 50 meV left. The size correction (after Kumagai and Oba) uses a static permittivity of 12.2 to 13.0 by axis.", "VASP then ran DD-RSH-CAM on four of the defect's structures and on the perfect cell, with the atoms held. Those are the states that were stable in r²SCAN or might become so, and the hybrid hasn't tested any other charge. The valence-band top is the perfect cell's highest level, moved by r²SCAN's step from its k-point to the true top, and the gap of 2.2 eV is DD-RSH-CAM's by our DFT code. These values leave out spin–orbit coupling, which hardly changes the ground state's gap. DD-RSH-CAM's share of exact exchange falls from 100% at short range to 10% at long range, which is the inverse of the crystal's electronic permittivity, and is half way between at 0.4 Å.", "Only the nearest neighbours are listed, so longer bonds may be left out.", "The remaining notes are on the crystal's structure and ground state.", "The gap in r²SCAN is typically 20 to 30% too narrow, by our tests."], "caution": "Some of these results are doubtful; see the notes after them.", "structure": {"cell": {"a": 5.675, "c": 10.427}, "sites": [["Mg", "2a", 0, 0, 0], ["Hg", "2c", 0, 0.5, 0.25], ["Si", "2b", 0, 0, 0.5], ["Si", "2d", 0, 0.5, 0.75], ["P", "8g", 0.2064, 0.7467, 0.6231]], "relaxed_in": "r²SCAN", "starting_structure": "a calculated one from the Open Quantum Materials Database"}, "values": {"host_band_gap_eV": 2.23, "stable_charges": [0, -1], "transition_levels": [{"charges": "0/-1", "above_valence_band_eV": null, "below_conduction_band_eV": null}]}, "ground_state": {"method": "r²SCAN", "program": "our DFT code", "energy_above_hull_meV_per_atom": 0, "magnetic_order": "none"}, "notes_on_the_results": {"notes": ["A carrier is widely spread in the hybrid. In so small a cell its exchange with itself and the size correction then make its level too deep, so that isn't settled. In our tests such acceptors came out 0.15 to 0.35 eV deeper than measured.", "As the Fermi level rises through the gap, the defect's charge goes from 0 to −1. (0/−1) isn't settled, and came out 0.35 eV above the valence-band top and 1.88 eV below the conduction-band bottom. No positive state was found to be stable in the gap (though the crossing (+1/0) lies only 0.29 eV inside the valence band).", "Counting from the valence-band top, the study from r²SCAN's energies, in HSE06's gap of 2.2 eV, has (0/−1) at 0.14 eV. That puts (0/−1) 2.06 eV below HSE06's conduction-band bottom.", "At a charge of −1, it has 4 P at 2.44 Å, where Mg had 4 P at 2.53 Å. At a charge of 0, with one unpaired electron and 45% of the atoms' spin on four P, it has 4 P at 2.43 to 2.47 Å, where Mg had 4 P at 2.53 Å.", "At a charge of 0 a carrier has a wide orbital, which in so small a cell gains up to 0.19 eV too much by exchange with itself, so it may be bound that much less."]}, "run_times": {"this_property": ["Our DFT code, r²SCAN DFPT permittivity and Born charges with their ground state (8 atoms, 5×5×5 k-mesh, further k-points of its own for the field's response): 16 s on 16 vCPUs (AMD EPYC).", "Our DFT code, RPA@r²SCAN dielectric matrix at one q-point with its ground state (8 atoms, 4 k-points, 700 empty bands, 150 eV screening cutoff): 11 s on 16 vCPUs (AMD EPYC).", "Our DFT code, DD-RSH-CAM single point (8 atoms, 4×4×4 k-mesh): 30 s on 16 vCPUs (AMD EPYC).", "Our DFT code, DD-RSH-CAM's screened stand-in single point with band energies (8 atoms, 4×4×4 k-mesh, bands at 6 k-points): 62 s on 16 vCPUs (AMD EPYC).", "Our DFT code, r²SCAN single point (8 atoms, 4×4×4 k-mesh): 7 s on 4 vCPUs (AMD EPYC).", "Our DFT code, HSE06 single point with band energies (8 atoms, 4×4×4 k-mesh, bands at 6 k-points): 59 s on 16 vCPUs (AMD EPYC).", "Our DFT code, r²SCAN single point with band energies (8 atoms, 5×5×5 k-mesh, bands at 4 k-points): 7 s on 4 vCPUs (AMD EPYC).", "Our DFT code, r²SCAN DFPT Γ-point phonons, permittivity and Born charges with their ground state (8 atoms, 5×5×5 k-mesh, further k-points of its own for the field's response): 32 s on 16 vCPUs (AMD EPYC).", "pydefect, finite-size charge corrections, 20 runs: 2 s each on 4 vCPUs, summing to 40 s.", "Its runs, timed or not, include those on the perfect crystal, and the semilocal search for the defect's structures."]}}